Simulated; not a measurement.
{"series": "A molecule breaks one of a surface atom's bonds (the etchant: HF; the proton's relay: none; the surface: Si(100)-(2×1), with one H on each dimer atom; the site: 1; the atom's end groups: F; the atom's bonds to the solid: 3; the atom's replaced neighbours: 2 Ge; the kind of bond: one to the solid)", "what_changes": "the bond", "about": "These values are gathered from the members' own records, and the series may have further members that aren't given here. A pair of members is compared in the methods that have both. The methods disagree on it if two put it in opposite orders, each by more than any stated margin, and it's otherwise too close to tell if one is within that margin. Signs are counted likewise. A percentage is null where the mean size is within the margin. Agreement between methods doesn't show that they're right.", "quantities": [{"quantity": "the barrier from the lowest earlier minimum on the surface to the saddle, in eV", "methods_and_checks": ["Plane-wave PAW DFT on slabs in the DFT code, with no zero-point terms. A learned potential proposed the structures, r²SCAN+rVV10 converged them, and any other method is a single point on those. Where 17 saddles from the same search were set against experiments, mostly for small molecules on silicon and metals, r²SCAN+rVV10's energy from the gas was off by 0.38 eV on average (70% of their mean size), and too low in 16. Against seven measured activation energies of eliminations from silanes, halodisilanes and germanes in the gas, r²SCAN+rVV10 with zero-point terms was off by 0.18 eV on average (8%), and missed our mark on the changes between like reactions (0.28 eV off, or about 100% of their mean size). On those molecules ωB97M-V (7%) and CCSD(T) (5%) met our marks. The highest step of one atom's removal didn't predict the measured activation energies of eight whole etches of Si and SiO₂, and missed our mark. Three of those, all by halogens or their atoms, had a stage for which no path to a stable product was found, and the other five were off by 0.8 eV on average (about 80%). RPBE has no dispersion term, so can put a state that dispersion binds, as it does a large adsorbed molecule, far too high. The methods' agreement is therefore also counted without it. A value “on a cluster” is a hybrid's on the slab, corrected to the named method on a cluster that is cut from it, and so isn't independent of that hybrid's."], "members": [{"member": "to *Ge (a back bond)", "note": "Its own record lists a doubt.", "r²SCAN+rVV10": 1.47, "CCSD(T) on a cluster": 1.78, "HSE06-D3(BJ)": 1.62, "rev-vdW-DF2": 1.42, "RPBE": 1.52, "ωB97M-V": 1.67}, {"member": "to *SiH (a dimer bond)", "note": "Its own record lists a doubt.", "r²SCAN+rVV10": 1.47, "CCSD(T) on a cluster": 1.76, "HSE06-D3(BJ)": 1.56, "rev-vdW-DF2": 1.41, "RPBE": 1.5, "ωB97M-V": 1.62}], "agreement": {"margin": 0.03, "all methods but CCSD(T) on a cluster and RPBE": {"on_each_member's_sign": {"agree": 2, "disagree": 0}, "on_each_pair's_order": {"agree": 0, "disagree": 0, "too_close_to_tell": 1}}, "all methods": {"on_each_member's_sign": {"agree": 2, "disagree": 0}, "on_each_pair's_order": {"agree": 0, "disagree": 0, "too_close_to_tell": 1}}, "HSE06-D3(BJ) against r²SCAN+rVV10": {"on_each_member's_sign": {"agree": 2, "disagree": 0}, "on_each_pair's_order": {"agree": 0, "disagree": 0, "too_close_to_tell": 1}, "mean_difference": 0.12, "mean_absolute_difference_as_percent_of_the_mean_size": 8.2, "mean_absolute_difference_in_changes_between_members_as_percent_of_their_mean_size": null}, "rev-vdW-DF2 against r²SCAN+rVV10": {"on_each_member's_sign": {"agree": 2, "disagree": 0}, "on_each_pair's_order": {"agree": 0, "disagree": 0, "too_close_to_tell": 1}, "mean_difference": -0.055, "mean_absolute_difference_as_percent_of_the_mean_size": 3.7, "mean_absolute_difference_in_changes_between_members_as_percent_of_their_mean_size": null}, "ωB97M-V against r²SCAN+rVV10": {"on_each_member's_sign": {"agree": 2, "disagree": 0}, "on_each_pair's_order": {"agree": 0, "disagree": 0, "too_close_to_tell": 1}, "mean_difference": 0.175, "mean_absolute_difference_as_percent_of_the_mean_size": 11.9, "mean_absolute_difference_in_changes_between_members_as_percent_of_their_mean_size": null}, "CCSD(T) on a cluster against r²SCAN+rVV10": {"on_each_member's_sign": {"agree": 2, "disagree": 0}, "on_each_pair's_order": {"agree": 0, "disagree": 0, "too_close_to_tell": 1}, "mean_difference": 0.3, "mean_absolute_difference_as_percent_of_the_mean_size": 20.4, "mean_absolute_difference_in_changes_between_members_as_percent_of_their_mean_size": null}, "RPBE against r²SCAN+rVV10": {"on_each_member's_sign": {"agree": 2, "disagree": 0}, "on_each_pair's_order": {"agree": 0, "disagree": 0, "too_close_to_tell": 1}, "mean_difference": 0.04, "mean_absolute_difference_as_percent_of_the_mean_size": 2.7, "mean_absolute_difference_in_changes_between_members_as_percent_of_their_mean_size": null}}}, {"quantity": "the largest rise on the whole way from the reactants to the products, any desorption included, in eV", "methods_and_checks": ["Plane-wave PAW DFT on slabs in the DFT code, with no zero-point terms. A learned potential proposed the structures, r²SCAN+rVV10 converged them, and any other method is a single point on those. Where 17 saddles from the same search were set against experiments, mostly for small molecules on silicon and metals, r²SCAN+rVV10's energy from the gas was off by 0.38 eV on average (70% of their mean size), and too low in 16. Against seven measured activation energies of eliminations from silanes, halodisilanes and germanes in the gas, r²SCAN+rVV10 with zero-point terms was off by 0.18 eV on average (8%), and missed our mark on the changes between like reactions (0.28 eV off, or about 100% of their mean size). On those molecules ωB97M-V (7%) and CCSD(T) (5%) met our marks. The highest step of one atom's removal didn't predict the measured activation energies of eight whole etches of Si and SiO₂, and missed our mark. Three of those, all by halogens or their atoms, had a stage for which no path to a stable product was found, and the other five were off by 0.8 eV on average (about 80%). RPBE has no dispersion term, so can put a state that dispersion binds, as it does a large adsorbed molecule, far too high. The methods' agreement is therefore also counted without it. A value “on a cluster” is a hybrid's on the slab, corrected to the named method on a cluster that is cut from it, and so isn't independent of that hybrid's."], "members": [{"member": "to *Ge (a back bond)", "note": "Its own record lists a doubt.", "r²SCAN+rVV10": 1.47, "CCSD(T) on a cluster": 1.78, "HSE06-D3(BJ)": 1.62, "rev-vdW-DF2": 1.42, "RPBE": 1.52, "ωB97M-V": 1.67}, {"member": "to *SiH (a dimer bond)", "note": "Its own record lists a doubt.", "r²SCAN+rVV10": 1.47, "CCSD(T) on a cluster": 1.76, "HSE06-D3(BJ)": 1.56, "rev-vdW-DF2": 1.41, "RPBE": 1.5, "ωB97M-V": 1.62}], "agreement": {"margin": 0.03, "all methods but CCSD(T) on a cluster and RPBE": {"on_each_member's_sign": {"agree": 2, "disagree": 0}, "on_each_pair's_order": {"agree": 0, "disagree": 0, "too_close_to_tell": 1}}, "all methods": {"on_each_member's_sign": {"agree": 2, "disagree": 0}, "on_each_pair's_order": {"agree": 0, "disagree": 0, "too_close_to_tell": 1}}, "HSE06-D3(BJ) against r²SCAN+rVV10": {"on_each_member's_sign": {"agree": 2, "disagree": 0}, "on_each_pair's_order": {"agree": 0, "disagree": 0, "too_close_to_tell": 1}, "mean_difference": 0.12, "mean_absolute_difference_as_percent_of_the_mean_size": 8.2, "mean_absolute_difference_in_changes_between_members_as_percent_of_their_mean_size": null}, "rev-vdW-DF2 against r²SCAN+rVV10": {"on_each_member's_sign": {"agree": 2, "disagree": 0}, "on_each_pair's_order": {"agree": 0, "disagree": 0, "too_close_to_tell": 1}, "mean_difference": -0.055, "mean_absolute_difference_as_percent_of_the_mean_size": 3.7, "mean_absolute_difference_in_changes_between_members_as_percent_of_their_mean_size": null}, "ωB97M-V against r²SCAN+rVV10": {"on_each_member's_sign": {"agree": 2, "disagree": 0}, "on_each_pair's_order": {"agree": 0, "disagree": 0, "too_close_to_tell": 1}, "mean_difference": 0.175, "mean_absolute_difference_as_percent_of_the_mean_size": 11.9, "mean_absolute_difference_in_changes_between_members_as_percent_of_their_mean_size": null}, "CCSD(T) on a cluster against r²SCAN+rVV10": {"on_each_member's_sign": {"agree": 2, "disagree": 0}, "on_each_pair's_order": {"agree": 0, "disagree": 0, "too_close_to_tell": 1}, "mean_difference": 0.3, "mean_absolute_difference_as_percent_of_the_mean_size": 20.4, "mean_absolute_difference_in_changes_between_members_as_percent_of_their_mean_size": null}, "RPBE against r²SCAN+rVV10": {"on_each_member's_sign": {"agree": 2, "disagree": 0}, "on_each_pair's_order": {"agree": 0, "disagree": 0, "too_close_to_tell": 1}, "mean_difference": 0.04, "mean_absolute_difference_as_percent_of_the_mean_size": 2.7, "mean_absolute_difference_in_changes_between_members_as_percent_of_their_mean_size": null}}}, {"quantity": "the saddle's energy from the gas, in eV", "methods_and_checks": ["Plane-wave PAW DFT on slabs in the DFT code, with no zero-point terms. A learned potential proposed the structures, r²SCAN+rVV10 converged them, and any other method is a single point on those. Where 17 saddles from the same search were set against experiments, mostly for small molecules on silicon and metals, r²SCAN+rVV10's energy from the gas was off by 0.38 eV on average (70% of their mean size), and too low in 16. Against seven measured activation energies of eliminations from silanes, halodisilanes and germanes in the gas, r²SCAN+rVV10 with zero-point terms was off by 0.18 eV on average (8%), and missed our mark on the changes between like reactions (0.28 eV off, or about 100% of their mean size). On those molecules ωB97M-V (7%) and CCSD(T) (5%) met our marks. The highest step of one atom's removal didn't predict the measured activation energies of eight whole etches of Si and SiO₂, and missed our mark. Three of those, all by halogens or their atoms, had a stage for which no path to a stable product was found, and the other five were off by 0.8 eV on average (about 80%). RPBE has no dispersion term, so can put a state that dispersion binds, as it does a large adsorbed molecule, far too high. The methods' agreement is therefore also counted without it. A value “on a cluster” is a hybrid's on the slab, corrected to the named method on a cluster that is cut from it, and so isn't independent of that hybrid's."], "members": [{"member": "to *Ge (a back bond)", "note": "Its own record lists a doubt.", "r²SCAN+rVV10": 1.1, "CCSD(T) on a cluster": 1.45, "HSE06-D3(BJ)": 1.31, "rev-vdW-DF2": 1.09, "RPBE": 1.46, "ωB97M-V": 1.3}, {"member": "to *SiH (a dimer bond)", "note": "Its own record lists a doubt.", "r²SCAN+rVV10": 1.1, "CCSD(T) on a cluster": 1.42, "HSE06-D3(BJ)": 1.24, "rev-vdW-DF2": 1.09, "RPBE": 1.43, "ωB97M-V": 1.26}], "agreement": {"margin": 0.03, "all methods but CCSD(T) on a cluster and RPBE": {"on_each_member's_sign": {"agree": 2, "disagree": 0}, "on_each_pair's_order": {"agree": 0, "disagree": 0, "too_close_to_tell": 1}}, "all methods": {"on_each_member's_sign": {"agree": 2, "disagree": 0}, "on_each_pair's_order": {"agree": 0, "disagree": 0, "too_close_to_tell": 1}}, "HSE06-D3(BJ) against r²SCAN+rVV10": {"on_each_member's_sign": {"agree": 2, "disagree": 0}, "on_each_pair's_order": {"agree": 0, "disagree": 0, "too_close_to_tell": 1}, "mean_difference": 0.175, "mean_absolute_difference_as_percent_of_the_mean_size": 15.9, "mean_absolute_difference_in_changes_between_members_as_percent_of_their_mean_size": null}, "rev-vdW-DF2 against r²SCAN+rVV10": {"on_each_member's_sign": {"agree": 2, "disagree": 0}, "on_each_pair's_order": {"agree": 0, "disagree": 0, "too_close_to_tell": 1}, "mean_difference": -0.01, "mean_absolute_difference_as_percent_of_the_mean_size": 0.9, "mean_absolute_difference_in_changes_between_members_as_percent_of_their_mean_size": null}, "ωB97M-V against r²SCAN+rVV10": {"on_each_member's_sign": {"agree": 2, "disagree": 0}, "on_each_pair's_order": {"agree": 0, "disagree": 0, "too_close_to_tell": 1}, "mean_difference": 0.18, "mean_absolute_difference_as_percent_of_the_mean_size": 16.4, "mean_absolute_difference_in_changes_between_members_as_percent_of_their_mean_size": null}, "CCSD(T) on a cluster against r²SCAN+rVV10": {"on_each_member's_sign": {"agree": 2, "disagree": 0}, "on_each_pair's_order": {"agree": 0, "disagree": 0, "too_close_to_tell": 1}, "mean_difference": 0.335, "mean_absolute_difference_as_percent_of_the_mean_size": 30.5, "mean_absolute_difference_in_changes_between_members_as_percent_of_their_mean_size": null}, "RPBE against r²SCAN+rVV10": {"on_each_member's_sign": {"agree": 2, "disagree": 0}, "on_each_pair's_order": {"agree": 0, "disagree": 0, "too_close_to_tell": 1}, "mean_difference": 0.345, "mean_absolute_difference_as_percent_of_the_mean_size": 31.4, "mean_absolute_difference_in_changes_between_members_as_percent_of_their_mean_size": null}}}, {"quantity": "the adsorption energy, in eV", "methods_and_checks": ["Plane-wave PAW DFT on slabs in the DFT code, with no zero-point terms. A learned potential proposed the structures, r²SCAN+rVV10 converged them, and any other method is a single point on those. Where 17 saddles from the same search were set against experiments, mostly for small molecules on silicon and metals, r²SCAN+rVV10's energy from the gas was off by 0.38 eV on average (70% of their mean size), and too low in 16. Against seven measured activation energies of eliminations from silanes, halodisilanes and germanes in the gas, r²SCAN+rVV10 with zero-point terms was off by 0.18 eV on average (8%), and missed our mark on the changes between like reactions (0.28 eV off, or about 100% of their mean size). On those molecules ωB97M-V (7%) and CCSD(T) (5%) met our marks. The highest step of one atom's removal didn't predict the measured activation energies of eight whole etches of Si and SiO₂, and missed our mark. Three of those, all by halogens or their atoms, had a stage for which no path to a stable product was found, and the other five were off by 0.8 eV on average (about 80%). RPBE has no dispersion term, so can put a state that dispersion binds, as it does a large adsorbed molecule, far too high. The methods' agreement is therefore also counted without it. A value “on a cluster” is a hybrid's on the slab, corrected to the named method on a cluster that is cut from it, and so isn't independent of that hybrid's."], "members": [{"member": "to *Ge (a back bond)", "note": "Its own record lists a doubt.", "r²SCAN+rVV10": -0.37, "CCSD(T) on a cluster": -0.33, "HSE06-D3(BJ)": -0.32, "rev-vdW-DF2": -0.33, "RPBE": -0.07, "ωB97M-V": -0.36}, {"member": "to *SiH (a dimer bond)", "note": "Its own record lists a doubt.", "r²SCAN+rVV10": -0.37, "CCSD(T) on a cluster": -0.34, "HSE06-D3(BJ)": -0.32, "rev-vdW-DF2": -0.33, "RPBE": -0.07, "ωB97M-V": -0.36}], "agreement": {"margin": 0.03, "all methods but CCSD(T) on a cluster and RPBE": {"on_each_member's_sign": {"agree": 2, "disagree": 0}, "on_each_pair's_order": {"agree": 0, "disagree": 0, "too_close_to_tell": 1}}, "all methods": {"on_each_member's_sign": {"agree": 2, "disagree": 0}, "on_each_pair's_order": {"agree": 0, "disagree": 0, "too_close_to_tell": 1}}, "HSE06-D3(BJ) against r²SCAN+rVV10": {"on_each_member's_sign": {"agree": 2, "disagree": 0}, "on_each_pair's_order": {"agree": 0, "disagree": 0, "too_close_to_tell": 1}, "mean_difference": 0.05, "mean_absolute_difference_as_percent_of_the_mean_size": 13.5, "mean_absolute_difference_in_changes_between_members_as_percent_of_their_mean_size": null}, "rev-vdW-DF2 against r²SCAN+rVV10": {"on_each_member's_sign": {"agree": 2, "disagree": 0}, "on_each_pair's_order": {"agree": 0, "disagree": 0, "too_close_to_tell": 1}, "mean_difference": 0.04, "mean_absolute_difference_as_percent_of_the_mean_size": 10.8, "mean_absolute_difference_in_changes_between_members_as_percent_of_their_mean_size": null}, "ωB97M-V against r²SCAN+rVV10": {"on_each_member's_sign": {"agree": 2, "disagree": 0}, "on_each_pair's_order": {"agree": 0, "disagree": 0, "too_close_to_tell": 1}, "mean_difference": 0.01, "mean_absolute_difference_as_percent_of_the_mean_size": 2.7, "mean_absolute_difference_in_changes_between_members_as_percent_of_their_mean_size": null}, "CCSD(T) on a cluster against r²SCAN+rVV10": {"on_each_member's_sign": {"agree": 2, "disagree": 0}, "on_each_pair's_order": {"agree": 0, "disagree": 0, "too_close_to_tell": 1}, "mean_difference": 0.035, "mean_absolute_difference_as_percent_of_the_mean_size": 9.5, "mean_absolute_difference_in_changes_between_members_as_percent_of_their_mean_size": null}, "RPBE against r²SCAN+rVV10": {"on_each_member's_sign": {"agree": 2, "disagree": 0}, "on_each_pair's_order": {"agree": 0, "disagree": 0, "too_close_to_tell": 1}, "mean_difference": 0.3, "mean_absolute_difference_as_percent_of_the_mean_size": 81.1, "mean_absolute_difference_in_changes_between_members_as_percent_of_their_mean_size": null}}}, {"quantity": "the reaction energy, in eV", "methods_and_checks": ["Plane-wave PAW DFT on slabs in the DFT code, with no zero-point terms. A learned potential proposed the structures, r²SCAN+rVV10 converged them, and any other method is a single point on those. Where 17 saddles from the same search were set against experiments, mostly for small molecules on silicon and metals, r²SCAN+rVV10's energy from the gas was off by 0.38 eV on average (70% of their mean size), and too low in 16. Against seven measured activation energies of eliminations from silanes, halodisilanes and germanes in the gas, r²SCAN+rVV10 with zero-point terms was off by 0.18 eV on average (8%), and missed our mark on the changes between like reactions (0.28 eV off, or about 100% of their mean size). On those molecules ωB97M-V (7%) and CCSD(T) (5%) met our marks. The highest step of one atom's removal didn't predict the measured activation energies of eight whole etches of Si and SiO₂, and missed our mark. Three of those, all by halogens or their atoms, had a stage for which no path to a stable product was found, and the other five were off by 0.8 eV on average (about 80%). RPBE has no dispersion term, so can put a state that dispersion binds, as it does a large adsorbed molecule, far too high. The methods' agreement is therefore also counted without it. A value “on a cluster” is a hybrid's on the slab, corrected to the named method on a cluster that is cut from it, and so isn't independent of that hybrid's."], "members": [{"member": "to *Ge (a back bond)", "note": "Its own record lists a doubt.", "r²SCAN+rVV10": -0.76, "CCSD(T) on a cluster": -0.64, "HSE06-D3(BJ)": -0.53, "rev-vdW-DF2": -0.63, "RPBE": -0.24, "ωB97M-V": -0.73}, {"member": "to *SiH (a dimer bond)", "note": "Its own record lists a doubt.", "r²SCAN+rVV10": -1.59, "CCSD(T) on a cluster": -1.57, "HSE06-D3(BJ)": -1.39, "rev-vdW-DF2": -1.43, "RPBE": -0.97, "ωB97M-V": -1.65}], "agreement": {"margin": 0.03, "all methods but CCSD(T) on a cluster and RPBE": {"on_each_member's_sign": {"agree": 2, "disagree": 0}, "on_each_pair's_order": {"agree": 1, "disagree": 0}}, "all methods": {"on_each_member's_sign": {"agree": 2, "disagree": 0}, "on_each_pair's_order": {"agree": 1, "disagree": 0}}, "HSE06-D3(BJ) against r²SCAN+rVV10": {"on_each_member's_sign": {"agree": 2, "disagree": 0}, "on_each_pair's_order": {"agree": 1, "disagree": 0}, "mean_difference": 0.215, "mean_absolute_difference_as_percent_of_the_mean_size": 18.3, "mean_absolute_difference_in_changes_between_members_as_percent_of_their_mean_size": 3.6}, "rev-vdW-DF2 against r²SCAN+rVV10": {"on_each_member's_sign": {"agree": 2, "disagree": 0}, "on_each_pair's_order": {"agree": 1, "disagree": 0}, "mean_difference": 0.145, "mean_absolute_difference_as_percent_of_the_mean_size": 12.3, "mean_absolute_difference_in_changes_between_members_as_percent_of_their_mean_size": 3.6}, "ωB97M-V against r²SCAN+rVV10": {"on_each_member's_sign": {"agree": 2, "disagree": 0}, "on_each_pair's_order": {"agree": 1, "disagree": 0}, "mean_difference": -0.015, "mean_absolute_difference_as_percent_of_the_mean_size": 3.8, "mean_absolute_difference_in_changes_between_members_as_percent_of_their_mean_size": 10.8}, "CCSD(T) on a cluster against r²SCAN+rVV10": {"on_each_member's_sign": {"agree": 2, "disagree": 0}, "on_each_pair's_order": {"agree": 1, "disagree": 0}, "mean_difference": 0.07, "mean_absolute_difference_as_percent_of_the_mean_size": 6.0, "mean_absolute_difference_in_changes_between_members_as_percent_of_their_mean_size": 12.0}, "RPBE against r²SCAN+rVV10": {"on_each_member's_sign": {"agree": 2, "disagree": 0}, "on_each_pair's_order": {"agree": 1, "disagree": 0}, "mean_difference": 0.57, "mean_absolute_difference_as_percent_of_the_mean_size": 48.5, "mean_absolute_difference_in_changes_between_members_as_percent_of_their_mean_size": 12.0}}}]}